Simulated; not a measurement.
{"material": "amorphous SiO₂/largely crystalline HfO₂ with an oxide layer of 50% Dy and 50% Zr, at 10.9×10¹⁴ cations/cm²", "family": "thinner and thicker dipole layers between amorphous silica and largely crystalline hafnia", "design": {"dopant": "Dy", "codopant": "Zr", "share": 50, "cations": 12}, "added_cations_1e14_per_cm2": {"Dy": 5.44, "Zr": 5.44}, "method": "Learned potentials made this structure. NEP89 quenched the two films, and PET-MAD relaxed them, and then, with every mass set to 25 u, melted the middle of the stack at 5000 K, held it at 3200 K for 4.5 ps, cooled it to 1400 K in 9 ps and then to 100 K, and relaxed it. r²SCAN in our DFT code at 500 eV (PAW, Γ point, dipole correction) then relaxed it for up to 12 steps, towards 0.12 eV/Å. Atoms tagged 0 stayed where the potentials put them, and those tagged 2 moved as one body. The undoped stacks' and crystalline oxides' values were calculated beforehand in our DFT code, with the same PAW files. A threshold shift is the vacuum step of a blank, which is the same stack with a layer of HfO₂, less this stack's. The learned potential is poor for open 4f shells, so it melted Y in place of Dy, and only the DFT relaxation tells the two apart. There Dy is trivalent, with its 4f electrons held in the core, so their levels are left out of the gap. The blank's layer has as many cations as this one. What HSE06 adds to the blank is taken from a blank with eight. No cell was tested for whether bonds still join the silica to the hafnia.", "check_against_measurements": "At this dose the method failed its check. With La, Al and Y, mean shifts from the blank were 0.37 V off, where predicting no shift gives 0.29, though the three came out in the measured order. From the stack with no layer, which wasn't the check's zero, they were 0.20 V off. The measured values were interpolated or scaled from other doses, and the other elements and quantities are unchecked at this one. Measured with Dy alone, in other stacks: about −0.25 V from a 1 nm cap, of which an unknown share reached the interface (Van Elshocht et al., Journal of Vacuum Science and Technology B 27, 209, 2009). No measured shift was compared for Zr.", "limits": "There is no silicon channel, gate metal or fixed charge, and the layer was put at the interface by hand. The potentials have no explicit long-range electrostatics. PET-MAD's energies favour large dipoles more than r²SCAN's do, so it probably exaggerates differences between layers. The slab's free faces can set its gap. The melt's height is fixed by an assumed volume for each oxide, which the added thickness mostly repeats.", "note": "This is one small glass. Its step scatters from glass to glass by 0.6 to 1.2 V, depending on the layer, so only the mean of many is a prediction. A state's shares are as our DFT code divides it among the atoms, and another division would give other shares.", "caution": "Some of these results are doubtful; see the notes after them.", "zero_of_the_shifts": "The blank only adds HfO₂ to HfO₂, which should shift nothing, yet its vacuum step lies 0.41 ± 0.05 V from that of the stack with no layer, for an unknown cause. So the zero of these shifts is unsure by about that much, and those from the blank were mostly more negative than the measured ones. This layer's mean shift is negative from the blank and positive from the stack with no layer, so the calculation doesn't show which way it moves a threshold.", "threshold_shift_of_all_cells_V": {"mean": -0.297, "standard_error": 0.068, "cells": 128, "mean_from_the_stack_with_no_layer": 0.113}, "r2SCAN": {"vacuum_step_hafnia_less_silica_eV": -2.253, "slab_gap_eV": 3.596, "highest_filled_state_shares": {"Si": 0.04, "O": 0.94, "Hf": 0.0, "Dy": 0.01, "Zr": 0.0}, "lowest_empty_state_shares": {"Si": 0.0, "O": 0.39, "Hf": 0.61, "Dy": 0.0, "Zr": 0.0}, "threshold_shift_V": 1.548, "largest_force_left_eV_per_angstrom": 0.418, "dopants": {"Dy": {"effective_coordination_number": 5.64, "oxygen_bond_angstrom": 2.272, "share_of_its_oxygens_on_Si": 0.5, "share_of_its_oxygens_on_Hf": 0.5}, "Zr": {"effective_coordination_number": 5.91, "oxygen_bond_angstrom": 2.118, "share_of_its_oxygens_on_Si": 0.38, "share_of_its_oxygens_on_Hf": 0.62}}, "Si_O_Si_bridges": 38, "oxygens_on_one_Si": 20, "O_O_bonds": 0}, "structure_from_the_learned_potentials": {"cell_angstrom": [10.5, 10.5, 30.0], "elements": "Si Si O O Si O Si O O O O O Si O O O Si O O O O Si O O Si O O O O O Si O O O O O O Si O O Si O O O Si O O O O O O Si O Si O O O Si O Si Si O Si Si Si Si Si O Si O Si O O O O Hf O Hf O O Hf O O Hf Hf Hf O Hf Hf O Hf O O O O O O O O Hf Hf O O O Hf Hf O Hf O O O O O Hf O O Hf Hf O O O Hf O O O O O Hf O O O Hf Hf O O O O Hf Hf Hf O O O O O O O Dy O O O O Zr O O Dy O O O O O Dy Dy O O O O Zr Zr Zr O Zr Dy O Dy Zr O", "tags": "111011001010100101001111001110011000111011100111001000000111101000000110222122221111121121111222212122212212221121122211112111211122212211212121111111111111111111111111111111111", "positions_angstrom": [[0.942, 0.176, 15.209], [9.437, 3.486, 11.291], [1.364, 0.507, 16.763], [8.092, 8.083, 7.6], [0.122, 2.455, 8.884], [8.992, 7.808, 12.748], [3.524, 4.917, 7.626], [3.116, 3.634, 6.682], [4.712, 9.474, 12.641], [4.098, 6.416, 5.134], [2.284, 3.196, 12.706], [0.769, 2.7, 5.705], [5.609, 7.178, 15.96], [2.774, 8.664, 6.104], [2.64, 6.227, 7.267], [7.546, 1.5, 9.583], [5.498, 5.743, 5.766], [0.05, 3.54, 10.114], [1.29, 6.825, 5.178], [4.812, 10.078, 5.698], [2.94, 0.953, 10.264], [4.438, 5.708, 10.41], [9.196, 7.683, 9.932], [5.167, 10.025, 10.203], [6.309, 0.128, 5.892], [5.06, 5.32, 7.273], [2.252, 0.909, 14.544], [4.521, 7.355, 10.698], [3.449, 5.03, 9.276], [6.863, 2.955, 7.335], [2.055, 2.389, 6.661], [5.048, 1.829, 8.978], [4.605, 8.498, 15.833], [10.346, 6.828, 7.519], [1.585, 2.335, 8.219], [8.13, 5.674, 8.613], [8.905, 9.932, 11.164], [8.492, 8.345, 11.3], [4.061, 5.038, 11.836], [6.619, 6.899, 5.71], [10.02, 0.582, 11.098], [10.299, 1.017, 9.547], [6.85, 8.5, 11.327], [3.594, 10.123, 8.133], [2.75, 7.057, 5.873], [7.7, 6.094, 11.452], [5.867, 5.166, 9.883], [10.029, 0.71, 14.621], [6.418, 1.572, 5.133], [9.166, 7.465, 5.278], [9.217, 9.003, 19.245], [3.431, 10.082, 6.527], [10.021, 4.987, 5.768], [7.791, 7.989, 5.993], [2.642, 0.963, 6.163], [6.151, 4.342, 5.159], [6.517, 0.387, 7.477], [5.262, 8.754, 11.242], [9.707, 4.406, 12.569], [4.14, 0.509, 9.363], [3.853, 3.701, 12.741], [9.66, 3.036, 7.688], [7.445, 5.267, 10.096], [9.029, 7.041, 8.44], [10.364, 6.546, 5.908], [6.956, 3.012, 5.702], [6.589, 1.735, 8.363], [8.534, 3.008, 5.306], [9.867, 3.431, 6.113], [1.123, 9.054, 15.12], [8.392, 0.694, 14.709], [7.341, 9.453, 5.44], [5.997, 7.32, 24.861], [8.39, 9.068, 22.854], [3.19, 0.319, 24.808], [5.369, 3.686, 19.119], [5.668, 2.069, 23.05], [9.806, 0.315, 23.339], [5.997, 0.32, 24.861], [3.14, 9.07, 22.851], [0.365, 7.25, 15.581], [6.573, 0.286, 17.401], [1.656, 0.27, 20.969], [2.751, 1.992, 20.79], [0.312, 3.788, 19.594], [7.141, 9.068, 24.438], [1.826, 7.197, 20.616], [7.982, 2.076, 20.816], [4.555, 7.319, 23.334], [9.571, 5.402, 19.19], [2.749, 9.053, 20.731], [9.188, 2.386, 19.125], [1.843, 4.987, 18.78], [5.668, 5.568, 23.049], [3.139, 2.07, 22.852], [0.748, 0.316, 24.864], [3.139, 5.572, 22.852], [4.105, 2.12, 19.336], [8.438, 3.82, 24.813], [8.35, 5.574, 20.79], [1.893, 5.566, 24.439], [5.997, 3.82, 24.863], [0.418, 9.068, 23.051], [4.941, 1.66, 15.265], [7.142, 5.568, 24.439], [1.893, 2.067, 24.439], [6.564, 1.913, 19.291], [7.142, 2.068, 24.439], [0.747, 3.817, 24.867], [3.188, 3.819, 24.807], [6.611, 9.179, 19.272], [4.314, 7.316, 21.162], [8.389, 2.07, 22.855], [5.461, 7.408, 19.397], [1.692, 3.479, 16.107], [3.189, 7.319, 24.81], [9.805, 7.317, 23.339], [4.556, 3.82, 23.335], [4.21, 0.19, 21.035], [9.506, 3.786, 21.257], [4.301, 3.88, 21.138], [2.997, 5.492, 20.669], [0.417, 5.567, 23.052], [7.012, 0.338, 21.152], [7.023, 7.12, 20.602], [9.5, 7.318, 21.23], [0.417, 2.067, 23.054], [5.219, 0.308, 19.103], [1.709, 3.84, 21.058], [1.396, 9.288, 18.981], [0.749, 7.317, 24.864], [1.894, 9.066, 24.438], [9.805, 3.816, 23.34], [9.539, 7.787, 16.978], [8.438, 7.319, 24.814], [8.438, 0.318, 24.812], [6.99, 4.088, 20.406], [8.008, 9.106, 20.832], [4.557, 0.32, 23.336], [0.11, 0.358, 19.277], [5.668, 9.07, 23.048], [9.506, 0.43, 21.027], [8.389, 5.571, 22.854], [4.501, 5.61, 19.099], [4.74, 5.814, 16.15], [4.776, 2.429, 12.252], [7.999, 2.05, 15.548], [6.795, 1.676, 11.51], [1.287, 2.04, 19.198], [3.907, 0.434, 17.505], [7.888, 9.799, 15.434], [6.634, 3.659, 17.387], [8.016, 9.136, 17.46], [1.818, 5.872, 15.029], [1.697, 7.09, 17.199], [5.679, 10.076, 14.602], [9.211, 1.923, 11.765], [6.401, 7.457, 17.413], [4.067, 3.542, 17.163], [9.233, 0.346, 17.638], [6.668, 7.183, 14.725], [2.736, 9.124, 17.146], [2.788, 0.938, 12.306], [4.031, 8.856, 19.052], [9.691, 5.864, 14.734], [6.968, 4.442, 14.137], [4.08, 4.045, 14.314], [7.813, 1.891, 17.554], [8.077, 6.079, 13.495], [5.744, 3.69, 15.433], [0.796, 0.312, 11.991], [2.74, 5.144, 16.77], [0.223, 7.308, 19.055], [7.95, 3.784, 10.634], [0.827, 4.192, 14.113], [3.141, 1.888, 16.309], [7.363, 0.688, 13.44]]}, "structure_after_r2SCAN": {"cell_angstrom": [10.5, 10.5, 30.0], "elements": "Si Si O O Si O Si O O O O O Si O O O Si O O O O Si O O Si O O O O O Si O O O O O O Si O O Si O O O Si O O O O O O Si O Si O O O Si O Si Si O Si Si Si Si Si O Si O Si O O O O Hf O Hf O O Hf O O Hf Hf Hf O Hf Hf O Hf O O O O O O O O Hf Hf O O O Hf Hf O Hf O O O O O Hf O O Hf Hf O O O Hf O O O O O Hf O O O Hf Hf O O O O Hf Hf Hf O O O O O O O Dy O O O O Zr O O Dy O O O O O Dy Dy O O O O Zr Zr Zr O Zr Dy O Dy Zr O", "tags": "111011001010100101001111001110011000111011100111001000000111101000000110222122221111121121111222212122212212221121122211112111211122212211212121111111111111111111111111111111111", "positions_angstrom": [[0.945, -0.058, 14.838], [9.446, 3.392, 11.146], [1.192, 0.09, 16.468], [8.092, 8.083, 7.6], [0.115, 2.377, 8.836], [9.274, 7.473, 12.802], [3.524, 4.917, 7.626], [3.116, 3.634, 6.682], [4.605, 9.521, 12.549], [4.098, 6.416, 5.134], [2.031, 3.083, 12.533], [0.769, 2.7, 5.705], [5.649, 6.987, 15.504], [2.774, 8.664, 6.104], [2.64, 6.227, 7.267], [7.474, 1.499, 9.646], [5.498, 5.743, 5.766], [0.079, 3.484, 10.036], [1.29, 6.825, 5.178], [4.812, 10.078, 5.698], [2.994, 0.913, 10.219], [4.41, 5.722, 10.412], [9.254, 7.665, 9.925], [5.248, 9.95, 10.126], [6.309, 0.128, 5.892], [5.06, 5.32, 7.273], [2.235, 0.872, 14.445], [4.65, 7.341, 10.695], [3.453, 5.044, 9.263], [6.863, 2.955, 7.335], [2.055, 2.389, 6.661], [5.048, 1.828, 8.965], [4.692, 8.29, 15.326], [10.346, 6.828, 7.519], [1.585, 2.335, 8.219], [8.13, 5.674, 8.613], [9.108, 9.729, 11.347], [8.583, 8.152, 11.392], [3.831, 5.103, 11.796], [6.619, 6.899, 5.71], [10.072, 0.474, 11.064], [10.248, 0.941, 9.495], [6.942, 8.507, 11.543], [3.594, 10.123, 8.133], [2.75, 7.057, 5.873], [7.775, 6.186, 11.285], [5.839, 5.042, 10.007], [10.066, 0.457, 14.176], [6.418, 1.572, 5.133], [9.166, 7.465, 5.278], [9.415, 8.651, 18.602], [3.431, 10.082, 6.527], [10.021, 4.987, 5.768], [7.791, 7.989, 5.993], [2.642, 0.963, 6.163], [6.151, 4.342, 5.159], [6.517, 0.387, 7.477], [5.36, 8.768, 11.256], [9.635, 4.356, 12.392], [4.207, 0.464, 9.346], [3.514, 3.733, 12.601], [9.66, 3.036, 7.688], [7.424, 5.248, 10.025], [9.029, 7.041, 8.44], [10.364, 6.546, 5.908], [6.956, 3.012, 5.702], [6.589, 1.735, 8.363], [8.534, 3.008, 5.306], [9.867, 3.431, 6.113], [1.252, 8.862, 14.56], [8.425, 0.512, 14.228], [7.341, 9.453, 5.44], [6.18, 7.014, 24.233], [8.572, 8.763, 22.225], [3.373, 0.013, 24.18], [5.448, 3.398, 18.627], [5.851, 1.764, 22.422], [9.989, 0.01, 22.711], [6.18, 0.014, 24.233], [3.323, 8.764, 22.223], [0.179, 7.018, 14.702], [6.581, 0.108, 16.744], [1.814, -0.017, 20.318], [2.903, 1.689, 20.156], [0.45, 3.52, 18.924], [7.324, 8.763, 23.81], [1.977, 6.922, 20.072], [8.152, 1.752, 20.213], [4.738, 7.014, 22.706], [9.659, 5.105, 18.538], [2.911, 8.758, 20.12], [9.284, 2.224, 18.47], [1.894, 4.914, 18.271], [5.851, 5.263, 22.421], [3.322, 1.764, 22.224], [0.931, 0.01, 24.236], [3.322, 5.267, 22.224], [4.114, 1.76, 18.5], [8.621, 3.514, 24.185], [8.503, 5.28, 20.164], [2.076, 5.26, 23.811], [6.18, 3.514, 24.234], [0.601, 8.762, 22.423], [4.83, 1.738, 15.016], [7.325, 5.263, 23.811], [2.076, 1.761, 23.811], [6.624, 1.584, 18.78], [7.325, 1.762, 23.811], [0.93, 3.511, 24.239], [3.371, 3.513, 24.179], [6.771, 8.984, 18.699], [4.474, 7.097, 20.582], [8.572, 1.764, 22.226], [5.622, 7.149, 18.855], [1.528, 3.263, 15.921], [3.372, 7.014, 24.182], [9.988, 7.011, 22.711], [4.739, 3.514, 22.707], [4.375, -0.05, 20.388], [9.7, 3.504, 20.625], [4.416, 3.444, 20.493], [3.093, 5.225, 20.05], [0.6, 5.261, 22.424], [7.242, 0.039, 20.684], [7.215, 6.867, 19.996], [9.698, 6.986, 20.607], [0.6, 1.762, 22.426], [5.279, -0.032, 18.389], [1.866, 3.522, 20.4], [1.575, 8.91, 18.398], [0.932, 7.011, 24.236], [2.077, 8.76, 23.81], [9.988, 3.511, 22.712], [9.615, 7.642, 16.268], [8.621, 7.014, 24.186], [8.621, 0.012, 24.184], [7.126, 3.799, 19.836], [8.217, 8.854, 20.206], [4.74, 0.015, 22.708], [0.3, 0.002, 18.53], [5.85, 8.764, 22.42], [9.676, 0.159, 20.316], [8.572, 5.265, 22.226], [4.704, 5.345, 18.667], [4.731, 5.684, 15.769], [4.548, 2.528, 12.186], [8.298, 1.912, 15.096], [6.666, 2.109, 11.532], [1.464, 1.759, 18.497], [3.988, -0.014, 16.748], [7.906, 9.608, 14.902], [6.626, 3.436, 16.862], [8.136, 8.861, 16.872], [1.511, 5.506, 14.305], [1.658, 6.801, 16.41], [5.596, 10.187, 14.511], [9.284, 1.865, 11.721], [6.519, 7.243, 16.89], [3.989, 3.507, 16.779], [9.178, 0.103, 17.176], [6.682, 6.761, 14.301], [2.734, 8.738, 16.468], [2.896, 0.804, 12.237], [4.175, 8.556, 18.433], [9.443, 5.388, 14.688], [6.804, 3.997, 13.539], [3.728, 4.074, 14.196], [7.882, 1.729, 17.032], [8.036, 5.662, 13.276], [5.554, 3.626, 15.063], [0.907, 0.255, 11.875], [2.66, 4.996, 15.992], [0.407, 6.937, 18.416], [7.958, 3.781, 10.563], [0.453, 3.646, 13.98], [3.054, 1.76, 16.301], [7.22, 0.7, 13.143]]}, "notes_on_the_results": {"known_limit": "Where our DFT code holds a lanthanide's 4f shell in the core, it uses pslibrary's PAW files with an added f projector. That projector was set by agreement with VASP, so a repeat in VASP isn't wholly independent. "}, "run_times": ["melt and quench of 2 cells with the learned potential PET-MAD, 64 runs (177 atoms): 2,281 to 5,021 s each on 4 vCPUs (AMD EPYC, Intel Xeon).", "r²SCAN relaxation in our DFT code, 128 runs (177 atoms): 111 to 1,542 s each on 16 vCPUs (AMD EPYC, Intel Xeon).", "HSE06 single point in our DFT code, 4 runs (177 atoms): 526 to 774 s each on 16 vCPUs (AMD EPYC)."]}